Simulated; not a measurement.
{"formula": "Ca2NpF8", "space_group": "I4/mmm", "property": "magnetic ground state among collinear orders", "method": {"name": "r²SCAN", "program": "dft", "known_error": "On compounds of Ce, Yb and the actinides in our tests, it told rightly whether a magnet has a net moment or is an antiferromagnet in 29 of 41, and gave moments to 30 of 43 that have no magnetic order."}, "notes": ["The moments are spins alone, and a site's is that within a sphere whose radius is about 0.4 of its atom's shortest bond.", "The values with spin–orbit coupling rest on a further run, with no atom moved and the spins started along c. All the others leave it out. A small change in an actinide's spin doesn't show that the coupling matters little.", "A partly filled 5f shell has several states in r²SCAN, and a calculation can end in one that is up to 0.1 eV per atom above the lowest, with another gap and another ranking of the magnetic orders.", "The moments on neptunium are the spins alone, without the orbital moment, which opposes the spin and is usually as large or larger. The real moments on neptunium, and their order, may be quite different, or they may vanish.", "r²SCAN puts the filled 5f levels of neptunium too high and the empty ones too low, so the real gap may be much wider than r²SCAN's, as it was by 1.5 to 2 eV in our tests of three dioxides.", "With spin–orbit coupling a gap in r²SCAN is usually too narrow, so it needn't be nearer the real one than the gap without."], "caution": "Some of these results are doubtful; see the notes after them.", "structure": {"cell": {"a": 5.518, "c": 10.789}, "sites": [["Ca", "4d", 0, 0.5, 0.25], ["Np", "2a", 0, 0, 0], ["F", "16m", 0.2317, 0.2317, 0.1273]], "relaxed_in": "r²SCAN", "starting_structure": "a calculated one, made by putting other elements into a structure from the Materials Project or the Crystallography Open Database and relaxing it with the learned potential PET-OMat"}, "values": {"magnetic_order": "ferromagnetic", "kind_of_order_is_decided_in_this_method": false, "net_moment_μB_per_formula_unit": 3.0, "magnetisation_T": 0.21, "site_moments_μB": {"Np": 2.64}, "with_spin_orbit": {"sizes_of_spin_moments_μB": {"Np": 2.52}, "net_spin_moment_μB_per_formula_unit": 2.88}, "without_it_on_the_same_k_points": {"sizes_of_spin_moments_μB": {"Np": 2.64}, "net_spin_moment_μB_per_formula_unit": 3.0}, "list_of_orders": [{"order": "spins opposed in all of the Np–Np pairs at 5.52 Å and half at 6.66 Å", "energy_meV_per_magnetic_atom": -0.4}, {"order": "spins opposed in none of the Np–Np pairs at 5.52 Å and all at 6.66 Å", "energy_meV_per_magnetic_atom": 0.0}, {"order": "parallel spins", "energy_meV_per_magnetic_atom": 0}, {"order": "spins opposed in half of the Np–Np pairs at 5.52 Å and half at 6.66 Å", "energy_meV_per_magnetic_atom": 0.1}]}, "ground_state": {"method": "r²SCAN", "program": "dft", "energy_above_hull_meV_per_atom": 50}, "notes_on_the_results": {"notes": ["By their coarse meshes of k-points, the list's energies can be several meV off.", "The lowest orders that were compared lie within 1 meV per magnetic atom of each other, so in this method the crystal would order only below about 10 K, if at all, unless other pairs of spins couple more strongly.", "The magnetic order is undecided, since the lowest states are too close to rank with confidence. One of them has opposed spins and no net moment, and the values are for another.", "This is the lowest state found from five collinear starts. The list's distances and energies, per Np, are from rougher runs with fewer k-points, on the structure relaxed from parallel spins. With the full k-points, and relaxed only where that promised a gain, the best other state lies within 0.1 meV per Np of it. The list leaves out the state without moments, which lies at +2790."]}}